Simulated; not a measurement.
{"formula": "InAl3P4", "space_group": "P-43m", "property": "a dopant's or impurity's charge states, levels and formation energy", "of": {"defect": "Ti on In's site"}, "series": ["Guests on In's site in InAl3P4 (P-43m)", "Ti on In's site in different crystals"], "results": {"r²SCAN": {"method": {"name": "r²SCAN supercell at one k-point, searched from several starting structures in PBEsol, corrected for its size, and set against HSE06's band edges, with the energies of the states that are stable or nearly so from a larger supercell of 96 atoms", "program": "VASP 6.6.1 for the supercells and the alignment of the band edges, and our DFT code for the host's permittivities, gap in HSE06 and competing phases, with our own scripts for the search, the relaxations and the size correction", "known_error": "As it's run here, against 45 measured levels of 3d metals on a site (19 in Si or Ge), this method was 0.21 eV off on average, or 17% of the gap (101% at worst), and mostly too high, where guessing mid-gap is 24% off. Any that it didn't find in the gap (8) count as at its edge. That missed our pass mark, since it often mistook the change from one guest to another. As it's run here, 30 levels of 3d metals were 0.19 eV from measured ones on average, or 22% of their mean depth, and mostly too high. Any that it didn't find in the gap (1) count as at its edge. The tests of the method as it's run here weren't blind: the calculation, and our rules for which values count, were refined after results on those cases had been seen, though nothing was fitted to them. With earlier builds and no larger supercell, a blind test passed our mark on 28 levels of Ti to Cu, nearly all in tetrahedral semiconductors, whose depths were 0.18 eV from measured ones on average (21% of the mean depth), though both in gaps of over 3.5 eV were 0.8 eV too high. Formation energies were checked only for 8 interstitial 3d metals in Si, and were 0.43 eV (16%) from measured ones on average, and mostly too low.", "formation_energies": "They are VASP's, all lowered by 0.04 eV, which is our DFT code's difference from it on single points at a charge of +1, each with its own elements. That is because VASP's PAW files here are lighter."}, "values": {"host_band_gap_in_HSE06_eV": 2.4, "stable_charges": [1, 0, -1], "transition_levels": [{"charges": "+1/0", "above_valence_band_eV": 1.23, "below_conduction_band_eV": 1.18}, {"charges": "0/-1", "above_valence_band_eV": 2.05, "below_conduction_band_eV": 0.35}], "formation_energy_with_fermi_level_at_valence_band_top_eV": {"+1": 0.76, "0": 1.98, "-1": 4.03}, "formation_energy_with_fermi_level_in_mid_gap_eV": 1.96, "growth_for_these_energies": {"favours_the_defect": "most", "chemical_potentials_from_elements_at_0_K_eV": {"Ti": -1.89, "In": 0.0}, "in_equilibrium_with": ["the phases into which the crystal would decompose, in its place", "solid InP from the Materials Project", "solid TiP from the Materials Project"]}, "unpaired_electrons": {"+1": 0, "0": 1, "-1": 2}, "capture_of_a_carrier": {"charge_before": 0, "captures": "hole", "zero_phonon_line_eV": 1.23, "relaxation_energy_eV": 0.18, "mean_phonon_energy_meV": 44, "huang_rhys_factor": 4.0, "classical_barrier_to_nonradiative_capture_eV": 1.56, "emission_peak_if_radiative_eV": 1.05, "emission_width_at_300_K_eV": 0.25}}, "bader_charges": {"method": "Bader's partition of r²SCAN's density in our DFT code, on VASP's structures and spins, in units of e. They are usually much smaller than formal charges.", "by_the_cell's_charge": {"+1": {"guest": 1.66, "atom_that_it_replaces": 0.95, "nearest_neighbours": [{"element": "P", "count": 4, "mean_charge": -1.9, "in_the_perfect_crystal": -1.89}]}, "0": {"guest": 1.54, "atom_that_it_replaces": 0.95, "nearest_neighbours": [{"element": "P", "count": 4, "mean_charge": -2.02, "in_the_perfect_crystal": -1.89}]}, "−1": {"guest": 1.33, "atom_that_it_replaces": 0.95, "nearest_neighbours": [{"element": "P", "count": 4, "mean_charge": -2.11, "in_the_perfect_crystal": -1.89}]}}}, "second_code": {"method": "Our DFT code repeated the stable states in r²SCAN as single points on VASP's structures and spins, with its own PAW files and its own energies of the elements. It then searched each for a lower electronic state, with the spin free and the atoms held. The structures, the band edges, any change in a larger supercell and any hydrogen-like estimate are taken from the first calculation, so those aren't checked.", "levels_above_valence_band": {"(+1/0)": {"VASP_eV": 1.23, "dft_eV": 1.2, "difference_as_percent_of_the_gap": -0.9}, "(0/−1)": {"VASP_eV": 2.05, "dft_eV": 2.04, "difference_as_percent_of_the_gap": -0.2}}, "formation_energy_from_the_elements_in_mid_gap": {"VASP_eV": 0.1, "dft_eV": 0.07, "difference_as_percent": -36.2}, "search_by_charge": {"+1": "It found no state more than 0.05 eV lower.", "0": "It found no state more than 0.05 eV lower.", "−1": "It found no state more than 0.05 eV lower."}}, "g0w0": {"method": "Our DFT code ran G₀W₀ from r²SCAN, without spin–orbit coupling, on the host's own cell, with a k-mesh of 3×3×3, and on the defect's closed shells, with the supercell's 48 sites and one k-point. A closed shell's quasiparticle gives the level with the atoms held, and our own code corrects that for the cell's size, taking its charge as a point. VASP's energy of the relaxation that follows is added where an electron leaves, and subtracted where one arrives. A level that takes several electrons at once is the mean of its steps. These levels weren't converged in the cell's size or checked against measurements, and a d or f level can depend strongly on the functional from which G₀W₀ starts.", "host's_gap_eV": 2.68, "levels": {"(+1/0)": {"r²SCAN's_level_as_percent_of_HSE06's_gap": 51, "G₀W₀'s_level_above_its_valence_band_eV": 1.43, "as_percent_of_its_gap": 53, "steps": [{"from_charge": 1, "to_charge": 0, "G₀W₀'s_level_with_the_atoms_held_eV": 1.58, "r²SCAN's_relaxation_energy_eV": 0.17, "change_in_a_larger_supercell_eV": 0.01}]}}}}, "HSE06": {"method": {"name": "HSE06 supercell at one k-point, with the atoms relaxed from where r²SCAN left them after a search in PBEsol, and corrected for its size, with r²SCAN's changes of energy in a larger supercell of 96 atoms", "program": "Our DFT code, after the semilocal runs in VASP 6.6.1, with our own scripts for the search, the relaxations and the size correction", "known_error": "As it's run here, against 45 measured levels of 3d metals on a site (19 in Si or Ge), this method was 0.18 eV off on average, or 16% of the gap (101% at worst), where guessing mid-gap is 24% off. Any that it didn't find in the gap (7) count as at its edge. That missed our pass mark, since it often mistook the change from one guest to another. As it's run here, 30 levels of 3d metals were 0.18 eV from measured ones on average, or 21% of their mean depth. Any that it didn't find in the gap (5) count as at its edge. The tests of the method as it's run here weren't blind: the calculation, and our rules for which values count, were refined after results on those cases had been seen, though nothing was fitted to them."}, "values": {"host_band_gap_eV": 2.4, "stable_charges": [1, 0, -1], "transition_levels": [{"charges": "+1/0", "above_valence_band_eV": 0.88, "below_conduction_band_eV": 1.52}, {"charges": "0/-1", "above_valence_band_eV": 1.96, "below_conduction_band_eV": 0.44}], "capture_of_a_carrier": {"charge_before": 1, "captures": "electron", "zero_phonon_line_eV": 1.52, "relaxation_energy_eV": 0.21, "mean_phonon_energy_meV": 46, "huang_rhys_factor": 4.5, "classical_barrier_to_nonradiative_capture_eV": 2.07, "emission_peak_if_radiative_eV": 1.31, "emission_width_at_300_K_eV": 0.27}}}, "DD-RSH-CAM": {"method": {"name": "DD-RSH-CAM supercell at one k-point, with the atoms relaxed from where r²SCAN left them after a search in PBEsol, and corrected for its size, with r²SCAN's changes of energy in a larger supercell of 96 atoms", "program": "Our DFT code, after the semilocal runs in VASP 6.6.1, with our own scripts for the search, the relaxations and the size correction", "known_error": "As it's run here, against 42 measured levels of 3d metals on a site (19 in Si or Ge), this method was 0.23 eV off on average, or 19% of the gap (89% at worst), where guessing mid-gap is 24% off. Any that it didn't find in the gap (7) count as at its edge. That missed our pass mark, since it often mistook the change from one guest to another. It gave no value for 3 more. As it's run here, 27 levels of 3d metals were 0.44 eV from measured ones on average, or 51% of their mean depth. We count that as a miss. Any that it didn't find in the gap (7) count as at its edge. It gave no value for 3 more, which may be the harder ones. The tests of the method as it's run here weren't blind: the calculation, and our rules for which values count, were refined after results on those cases had been seen, though nothing was fitted to them."}, "values": {"host_band_gap_eV": 2.55, "stable_charges": [1, 0, -1], "transition_levels": [{"charges": "+1/0", "above_valence_band_eV": 0.78, "below_conduction_band_eV": 1.77}, {"charges": "0/-1", "above_valence_band_eV": 1.98, "below_conduction_band_eV": 0.57}]}}}, "formation_energy_from_the_elements_in_mid_gap": {"about": "The guest comes from its element at 0 K, and any atom that it replaces returns to its own, so no compound limits their chemical potentials. The Fermi level is in the middle of HSE06's gap, and each method has its own lowest charge there. The elements have r²SCAN's structures and magnetic orders in each method, but for weak moments and moves worth under 0.05 eV, and any change that r²SCAN found in a larger supercell is added in each. Unless it's noted otherwise, the r²SCAN and rev-vdW-DF2 values are VASP's, shifted by our DFT code's difference from it on single points in r²SCAN. The HSE06 value comes from the same code and supercells as its levels, with no dispersion forces. The rev-vdW-DF2 value comes from single points in VASP on r²SCAN's structures and spins, at each charge within 0.5 eV of the lowest in r²SCAN. HSE06's and rev-vdW-DF2's formation energies haven't been checked against measurements. The charge in mid-gap is +1 in r²SCAN, 0 in HSE06, +1 in rev-vdW-DF2. HSE06's value rests on elemental Ti, and a hybrid is poorly suited to a metal with partly filled d bands.", "r²SCAN": {"program": "VASP, shifted towards our DFT code", "charge": 1, "energy_eV": 0.07}, "HSE06": {"program": "our DFT code", "charge": 0, "energy_eV": -0.23, "by_charge_with_fermi_level_at_valence_band_top_eV": {"+1": -1.11, "0": -0.23, "−1": 1.73}}, "rev-vdW-DF2": {"program": "VASP, shifted towards our DFT code", "charge": 1, "energy_eV": 0.04}, "agreement": {"on_the_sign": "too near zero to tell", "spread_eV": 0.3, "spread_as_percent_of_the_mean_size": 265}}, "explaining_quantities": {"about": "These are for the first supercell, and the charges that came out stable, except those whose energy is only an estimate. Each functional relaxes from the last one's structure, and stops once it's predicted to gain under 8 meV more (16 in r²SCAN, after its first step), so distances may be a few hundredths of an Å off its own minimum, or still the last one's. One k-point can split bonds that should be equal, by as much as 6% for a soft centre in a narrow gap, and so a splitting of that size doesn't show a real distortion. A guest's move off its site may be false too. Orbitals are Kohn–Sham ones at the supercell's one k-point, which misses the band edges, and count from that functional's own valence-band top with no correction for the cell's charge, so they aren't transition levels. The nearest atoms needn't all be bonded.", "host_band_edges_on_r²SCAN's_structure_with_the_mean_potentials_aligned": {"r²SCAN": {"valence_band_top_eV": 0.0, "conduction_band_bottom_eV": 2.06}, "HSE06": {"valence_band_top_eV": -0.28, "conduction_band_bottom_eV": 2.12}}, "host_static_permittivity_in_r²SCAN_principal_values": [10.2, 10.2, 10.2], "r²SCAN": {"moments_and_shares": "within VASP's atomic spheres", "nearest_atoms_of_the_replaced_atom_Å": {"P": [2.52, 2.52, 2.52, 2.52]}, "by_charge": {"+1": {"nearest_atoms_Å": {"P": [2.41, 2.41, 2.42, 2.42]}, "guest_off_its_site_Å": 0.01, "largest_move_of_a_host_atom_Å": 0.11, "the_cell's_moment_μB": 0, "highest_filled_orbital": {"eV": -0.49, "percent_on_the_guest": 1}, "lowest_empty_orbital": {"eV": 1.22, "percent_on_the_guest": 89}}, "0": {"nearest_atoms_Å": {"P": [2.45, 2.45, 2.46, 2.46]}, "guest_off_its_site_Å": 0.01, "largest_move_of_a_host_atom_Å": 0.08, "the_cell's_moment_μB": 1, "moment_on_the_guest_μB": 0.85, "highest_filled_orbital": {"eV": 1.05, "percent_on_the_guest": 90}, "lowest_empty_orbital": {"eV": 1.63, "percent_on_the_guest": 90}}, "-1": {"nearest_atoms_Å": {"P": [2.48, 2.48, 2.48, 2.48]}, "guest_off_its_site_Å": 0.0, "largest_move_of_a_host_atom_Å": 0.04, "the_cell's_moment_μB": 2, "moment_on_the_guest_μB": 1.46, "highest_filled_orbital": {"eV": 1.81, "percent_on_the_guest": 91}, "lowest_empty_orbital": {"eV": 2.46, "percent_on_the_guest": 34}}}}, "HSE06": {"moments_and_shares": "Hirshfeld's and Voronoi's, in our DFT code", "nearest_atoms_of_the_replaced_atom_Å": {"P": [2.52, 2.52, 2.52, 2.52]}, "by_charge": {"+1": {"nearest_atoms_Å": {"P": [2.39, 2.39, 2.39, 2.4]}, "guest_off_its_site_Å": 0.02, "largest_move_of_a_host_atom_Å": 0.14, "the_cell's_moment_μB": 0, "highest_filled_orbital": {"eV": -0.52, "percent_on_the_guest": 0}, "lowest_empty_orbital": {"eV": 1.89, "percent_on_the_guest": 66}}, "0": {"nearest_atoms_Å": {"P": [2.45, 2.45, 2.45, 2.45]}, "guest_off_its_site_Å": 0.01, "largest_move_of_a_host_atom_Å": 0.08, "the_cell's_moment_μB": 1, "moment_on_the_guest_μB": 0.9, "highest_filled_orbital": {"eV": 0.23, "percent_on_the_guest": 65}, "lowest_empty_orbital": {"eV": 2.43, "percent_on_the_guest": 65}}, "-1": {"nearest_atoms_Å": {"P": [2.49, 2.49, 2.49, 2.49]}, "guest_off_its_site_Å": 0.01, "largest_move_of_a_host_atom_Å": 0.04, "the_cell's_moment_μB": 2, "moment_on_the_guest_μB": 1.6, "highest_filled_orbital": {"eV": 1.36, "percent_on_the_guest": 72}, "lowest_empty_orbital": {"eV": 2.86, "percent_on_the_guest": 7}}}}, "DD-RSH-CAM": {"moments_and_shares": "Hirshfeld's and Voronoi's, in our DFT code", "nearest_atoms_of_the_replaced_atom_Å": {"P": [2.52, 2.52, 2.52, 2.52]}, "by_charge": {"+1": {"nearest_atoms_Å": {"P": [2.38, 2.38, 2.39, 2.39]}, "guest_off_its_site_Å": 0.02, "largest_move_of_a_host_atom_Å": 0.15, "the_cell's_moment_μB": 0, "highest_filled_orbital": {"eV": -0.52, "percent_on_the_guest": 0}, "lowest_empty_orbital": {"eV": 2.28, "percent_on_the_guest": 61}}, "0": {"no_atom_moved_in_this_functional": true, "nearest_atoms_Å": {"P": [2.45, 2.45, 2.46, 2.46]}, "guest_off_its_site_Å": 0.01, "largest_move_of_a_host_atom_Å": 0.08, "the_cell's_moment_μB": 1, "moment_on_the_guest_μB": 0.93, "highest_filled_orbital": {"eV": -0.32, "percent_on_the_guest": 32}, "lowest_empty_orbital": {"eV": 2.77, "percent_on_the_guest": 29}}, "-1": {"nearest_atoms_Å": {"P": [2.5, 2.5, 2.5, 2.5]}, "guest_off_its_site_Å": 0.0, "largest_move_of_a_host_atom_Å": 0.03, "the_cell's_moment_μB": 2, "moment_on_the_guest_μB": 1.66, "highest_filled_orbital": {"eV": 0.88, "percent_on_the_guest": 73}, "lowest_empty_orbital": {"eV": 3.03, "percent_on_the_guest": 5}}}}}, "structure": {"host": {"relaxed_in": "r²SCAN", "relaxed_by": "our DFT code", "cell": {"a": 5.579}, "sites": [["In", "1a", 0, 0, 0], ["Al", "3c", 0, 0.5, 0.5], ["P", "4e", 0.261, 0.261, 0.261]], "starting_structure": "an ordered model of a disordered alloy, made by putting other elements into a structure from the Materials Project or the Crystallography Open Database and relaxing it with the learned potential PET-OMat"}, "defect_in_r²SCAN": {"supercell_vectors_Å": [[-5.579, -5.579, 5.579], [-5.579, 5.579, 5.579], [-5.579, 0.0, -11.159]], "the_16_nearest_atoms_from_the_guest_by_charge_Å": {"+1": [["P", 1.4, 1.39, 1.39], ["P", -1.39, 1.39, -1.4], ["P", -1.4, -1.4, 1.39], ["P", 1.4, -1.39, -1.4], ["Al", 0.04, -2.78, 2.78], ["Al", -0.04, -2.78, -2.79], ["Al", -2.78, -2.79, -0.04], ["Al", -0.03, 2.79, 2.79], ["Al", 2.79, -2.79, 0.03], ["Al", 2.8, -0.03, 2.78], ["Al", 0.03, 2.78, -2.8], ["Al", -2.79, 2.79, 0.03], ["Al", -2.79, 0.03, 2.79], ["Al", 2.8, 2.79, -0.04], ["Al", -2.79, -0.03, -2.79], ["Al", 2.79, 0.03, -2.8]], "0": [["P", 1.42, 1.43, 1.39], ["P", -1.42, 1.43, -1.4], ["P", -1.41, -1.44, 1.4], ["P", 1.42, -1.44, -1.4], ["Al", 2.78, -0.01, 2.76], ["Al", -2.77, 0.0, 2.77], ["Al", -2.77, -0.01, -2.77], ["Al", 2.77, 0.0, -2.78], ["Al", 0.0, 2.78, 2.78], ["Al", 0.01, -2.79, 2.78], ["Al", 0.01, 2.78, -2.79], ["Al", -0.01, -2.79, -2.78], ["Al", -2.79, 2.79, 0.01], ["Al", -2.79, -2.8, -0.01], ["Al", 2.8, 2.79, -0.02], ["Al", 2.79, -2.8, 0.0]], "-1": [["P", 1.43, 1.43, 1.43], ["P", -1.43, 1.43, -1.43], ["P", -1.43, -1.43, 1.43], ["P", 1.43, -1.44, -1.43], ["Al", -0.02, 2.78, -2.77], ["Al", 0.02, 2.78, 2.77], ["Al", -2.78, 0.02, -2.78], ["Al", 2.78, 0.02, 2.78], ["Al", 2.78, 2.78, 0.01], ["Al", 0.02, -2.78, -2.78], ["Al", 2.78, -0.02, -2.78], ["Al", -0.02, -2.78, 2.78], ["Al", -2.78, 2.78, -0.01], ["Al", -2.78, -2.78, 0.02], ["Al", 2.78, -2.78, -0.02], ["Al", -2.78, -0.02, 2.78]]}}}, "notes": {"on all the methods": ["Charges from +1 to −3 were calculated, in a supercell of 48 atoms whose images lie 9.7 Å apart. There, at one mean-value k-point, away from Γ, VASP relaxed 29 defect structures with PBEsol, and then, with r²SCAN, the best at each charge that the defect held. A relaxation stops, often at its first step in the second functional, once it is predicted to gain under 4 meV more in the first or 8 meV in the second (16 after its first step), and that gain is counted. One that runs out of steps may have up to 50 meV left. The size correction (after Kumagai and Oba) uses a static permittivity of 10.2. Of the structures in PBEsol, 12 began from random distortions, at charges of +1, 0 and −1. Where PBEsol left other forms near the best there, the lowest few were relaxed in r²SCAN too. That stage found no clearly lower state that is counted.", "Only the nearest neighbours are listed, so longer bonds may be left out.", "Every value leaves out spin–orbit coupling, which in r²SCAN narrows the host's gap by 0.04 eV (2%).", "The host was relaxed with its symmetry kept. On a coarser k-mesh that both codes took, VASP's gap with the supercell's PAW files differs from our DFT code's in HSE06 by +0.001 eV (+0.1%), and in DD-RSH-CAM by +0.004 eV (+0.1%).", "DD-RSH-CAM's share of exact exchange comes from the electronic permittivity in r²SCAN, and wasn't made self-consistent. Fitted to the screening in the random-phase approximation on r²SCAN's bands, its inverse range is 1.23 Å⁻¹.", "The search can still miss a lower structure. In 91 settled defects of a random sample, twelve further random starting structures at each charge that they held lowered the least energy at some Fermi level by over 0.1 eV in 11, in r²SCAN's first supercell. The median of those falls was 0.4 eV (17% of the gap), and the largest 1.9 eV. Counting unstable charges too, 27 of 424 states fell by over 0.1 eV. This record's values include no such further random structures.", "To scale any error here, 0.1 eV is 4.2% of this crystal's gap in HSE06. The tests and other runs of ours that the methods' notes cite mostly used earlier builds of the programs."], "on r²SCAN": ["Aligned by the mean electrostatic potential, HSE06's valence-band top lies 0.28 eV below r²SCAN's, and its conduction-band bottom 0.06 eV above r²SCAN's, whose gap is 2.06 eV with the supercell's settings. Unless it is said below, a deep level stays put while those edges move, so its depth changes by that edge's shift.", "With r²SCAN, VASP also relaxed the states that are stable or nearly so in a larger supercell, of 96 atoms whose images lie 13.7 Å apart, and corrected them likewise. That changed their energies by −0.02 eV at +1, −0.01 eV at 0 and −0.04 eV at −1. The results include those changes, while the structures and the relaxation that follows a capture are the first cell's. Any other charge takes the change of the nearest one that was repeated. Counting from the valence-band top, the first cell alone gave (+1/0) at 1.21 eV; (0/−1) at 2.08 eV.", "At a charge of +1, it has 4 P at 2.42 Å, where In had 4 P at 2.52 Å. At a charge of 0, with one unpaired electron and 88% of the atoms' spin on one Ti, it has 4 P at 2.45 Å, where In had 4 P at 2.52 Å. At a charge of −1, with two unpaired electrons and 88% of the atoms' spin on one Ti, it has 4 P at 2.48 Å, where In had 4 P at 2.52 Å.", "These energies put the crystal 12 meV per atom above its competing phases of other formulas, which is within the functional's error, so it is taken as level with them, which narrows the chemical potentials' range or fixes them.", "At a charge of 0 the defect can capture a hole from the valence-band top, which frees 1.23 eV. The atoms then move, by 1.0 amu^½ Å in mass-weighted distance, and give 0.18 eV to phonons, so the emission peaks at 1.05 eV. Of that relaxation, 0.06 eV is the correction for the cell's size, mostly for the ions' polarisation beyond it. The motion and its forces are only those within the cell. By the forces that set off that motion, the phonons' mean energy is 44 meV, and so the Huang–Rhys factor is 4.0. That makes the band 0.21 eV wide at half its height in the cold, and 0.25 eV at 300 K. The two states' parabolas cross 1.6 eV up, which is the classical barrier to capture without light. Any error in HSE06's gap passes into these energies. Stiff modes rule the phonons' mean energy, so the Huang–Rhys factor is a lower bound. This isn't the light of a transition within Ti's own d or f shells, which wasn't calculated. In our tests of an earlier version of this method in GaN, emission peaks were 0.15 to 0.9 eV too low, or 4 to 26% of its gap.", "Where Ti has a partly filled d or f shell, its levels are less sure, since r²SCAN misplaces such a shell.", "No formation energy is given at a charge of −3, where the spin that lay lowest in PBEsol had some of its charge in a band, so that the one that was kept may be an excited state.", "HSE06 often makes so wide a gap too narrow, by a few tenths of an eV or, in the widest, by over 2 eV, so levels may lie further from one edge or both than is given, and one just inside the true gap may be missed. The edges' error also passes into the formation energies of charged states, and of those with a shallow or localised carrier.", "The chemical potentials rest on energies at 0 K in r²SCAN, by our DFT code, of the elements, the host and any competing phases, each relaxed within its symmetry and searched for lower magnetic states in small cells. Those phases were picked from lists of known and predicted crystals by earlier calculations and learned potentials' estimates, so one may have been missed. Unmeasured cells that seem to be only the host with a little of the guest weren't counted.", "The formation energy depends only on the difference between the two chemical potentials, and other pairs may give the same."], "on HSE06": ["Our DFT code then relaxed the perfect cell and five of the defect's structures in HSE06, on the same lattice. The perfect cell's atoms moved by up to 0.01 Å, which gained 0.00 eV, and the defect's structures were given the same moves beforehand. The valence-band top and the gap of 2.40 eV are HSE06's by our DFT code for the crystal's own cell, whose atoms were relaxed likewise, but on a k-mesh and with its symmetry kept. That hardly changed the gap.", "At each structure's end our DFT code searched for a lower electronic state, with the net spin free. The atoms were held in that search, so it can miss a state that is lower only once they have moved. For the states that count it found none more than 0.03 eV lower.", "With r²SCAN, VASP also relaxed the states that are stable or nearly so in a larger supercell, of 96 atoms whose images lie 13.7 Å apart, and corrected them likewise. That changed their energies by −0.02 eV at +1, −0.01 eV at 0 and −0.04 eV at −1. HSE06 wasn't run in that cell, and its energies at those charges are given the same changes. Any other charge takes the change of the nearest one that was repeated.", "Counting from the valence-band top, the study from r²SCAN's energies, in the same gap, has (+1/0) at 1.23 eV; (0/−1) at 2.05 eV.", "At a charge of +1, it has 4 P at 2.39 Å, where In had 4 P at 2.52 Å. At a charge of 0, with one unpaired electron and 90% of the atoms' spin on one Ti, it has 4 P at 2.45 Å, where In had 4 P at 2.52 Å. At a charge of −1, with two unpaired electrons and 80% of the atoms' spin on one Ti, it has 4 P at 2.49 Å, where In had 4 P at 2.52 Å.", "In HSE06 some of the charge is in a band at a charge of −3, so that state is left out.", "The defect's own relaxation in HSE06 gained 0.01 eV at +1, 0.00 eV at 0 and 0.01 eV at −1.", "The atoms then move, by 1.1 amu^½ Å in mass-weighted distance, and give 0.21 eV to phonons, so the emission peaks at 1.31 eV. Of that relaxation, 0.06 eV is the correction for the cell's size, mostly for the ions' polarisation beyond it. The motion and its forces are only those within the cell. By the forces that set off that motion, the phonons' mean energy is 46 meV, and so the Huang–Rhys factor is 4.5. That makes the band 0.23 eV wide at half its height in the cold, and 0.27 eV at 300 K. The two states' parabolas cross 2.1 eV up, which is the classical barrier to capture without light. Any error in HSE06's gap passes into these energies. Stiff modes rule the phonons' mean energy, so the Huang–Rhys factor is a lower bound. This isn't the light of a transition within Ti's own d or f shells, which wasn't calculated. This hybrid's light, as it's calculated here, wasn't checked against measurement.", "Where Ti has a partly filled d or f shell, its levels are less sure, since its starting structures and spins come from semilocal functionals, and a hybrid too can misplace such a shell.", "HSE06 often makes so wide a gap too narrow, by a few tenths of an eV or, in the widest, by over 2 eV, so levels may lie further from one edge or both than is given, and one just inside the true gap may be missed."], "on DD-RSH-CAM": ["Our DFT code then relaxed the perfect cell and five of the defect's structures in DD-RSH-CAM, on the same lattice. The perfect cell's atoms hardly moved. The valence-band top and the gap of 2.55 eV are DD-RSH-CAM's by our DFT code for the crystal's own cell, whose atoms were relaxed likewise, but on a k-mesh and with its symmetry kept. That hardly changed the gap. DD-RSH-CAM's share of exact exchange falls from 100% at short range to 13% at long range, which is the inverse of the crystal's electronic permittivity, and is half way between at 0.4 Å.", "At each structure's end our DFT code searched for a lower electronic state, with the net spin free. The atoms were held in that search, so it can miss a state that is lower only once they have moved. For the states that count it found none more than 0.03 eV lower.", "With r²SCAN, VASP also relaxed the states that are stable or nearly so in a larger supercell, of 96 atoms whose images lie 13.7 Å apart, and corrected them likewise. That changed their energies by −0.02 eV at +1, −0.01 eV at 0 and −0.04 eV at −1. DD-RSH-CAM wasn't run in that cell, and its energies at those charges are given the same changes. Any other charge takes the change of the nearest one that was repeated.", "Counting from the valence-band top, the study from r²SCAN's energies, in HSE06's gap of 2.4 eV, has (+1/0) at 1.23 eV; (0/−1) at 2.05 eV. That puts (+1/0) 1.18 eV and (0/−1) 0.35 eV below HSE06's conduction-band bottom.", "At a charge of +1, it has 4 P at 2.38 Å, where In had 4 P at 2.52 Å. At a charge of 0, with one unpaired electron and 93% of the atoms' spin on one Ti, it has 4 P at 2.45 Å, where In had 4 P at 2.52 Å. At a charge of −1, with two unpaired electrons and 83% of the atoms' spin on one Ti, it has 4 P at 2.50 Å, where In had 4 P at 2.52 Å.", "In DD-RSH-CAM some of the charge is in a band at a charge of −3, so that state is left out.", "The defect's own relaxation in DD-RSH-CAM gained 0.01 eV at +1, 0.00 eV at 0 and 0.02 eV at −1.", "Of that relaxation, 0.06 eV is the correction for the cell's size, mostly for the ions' polarisation beyond it. The motion and its forces are only those within the cell. By the forces that set off that motion, the phonons' mean energy is 45 meV, and so the Huang–Rhys factor is 5.7. That makes the band 0.25 eV wide at half its height in the cold, and 0.30 eV at 300 K. The two states' parabolas cross 2.3 eV up, which is the classical barrier to capture without light. Any error in DD-RSH-CAM's gap passes into these energies. Stiff modes rule the phonons' mean energy, so the Huang–Rhys factor is a lower bound. This isn't the light of a transition within Ti's own d or f shells, which wasn't calculated. This hybrid's light, as it's calculated here, wasn't checked against measurement.", "Where Ti has a partly filled d or f shell, its levels are less sure, since its starting structures and spins come from semilocal functionals, and a hybrid too can misplace such a shell."]}, "run_times": ["HSE06 single point, with a search for lower states, in our DFT code, 2 runs (48 atoms): 66 to 545 s each on 8 vCPUs (AMD EPYC, Intel Xeon).", "HSE06 relaxation, with a search for lower states, in our DFT code, 6 runs (48 atoms): 46 to 944 s each on 8 vCPUs (AMD EPYC, Intel Xeon).", "HSE06 band edges of the host in our DFT code (8 atoms): 6 s on 16 vCPUs (AMD EPYC).", "HSE06 relaxation of the host's own cell in our DFT code (8 atoms): 13 s on 8 vCPUs (AMD EPYC).", "HSE06 band edges of the host in our DFT code (8 atoms): 20 s on 8 vCPUs (Intel Xeon).", "DD-RSH-CAM single point, with a search for lower states, in our DFT code, 2 runs (48 atoms): 91 to 547 s each on 8 vCPUs (AMD EPYC).", "DD-RSH-CAM relaxation, with a search for lower states, in our DFT code, 6 runs (48 atoms): 46 to 1,575 s each on 8 vCPUs (AMD EPYC, Intel Xeon).", "DD-RSH-CAM band edges of the host in our DFT code (8 atoms): 7 s on 16 vCPUs (AMD EPYC).", "DD-RSH-CAM relaxation of the host's own cell in our DFT code (8 atoms): 36 s on 8 vCPUs (Intel Xeon).", "DD-RSH-CAM band edges of the host in our DFT code (8 atoms): 10 s on 8 vCPUs (AMD EPYC).", "HSE06 single point of a reference in our DFT code, 2 runs (1 to 2 atoms): 15 to 21 s each on 8 vCPUs (AMD EPYC).", "r²SCAN single point, with a search for lower states, in our DFT code, 4 runs (48 atoms): 22 to 206 s each on 8 vCPUs (AMD EPYC, Intel Xeon).", "r²SCAN single point of a reference in our DFT code, 2 runs (1 to 2 atoms): 4 to 5 s each on 8 vCPUs (AMD EPYC).", "G₀W₀ of the host in our DFT code (8 atoms): 8 s on 16 vCPUs (Intel Xeon).", "G₀W₀ of a doped supercell in our DFT code (48 atoms): 38 s on 16 vCPUs (AMD EPYC)."]}